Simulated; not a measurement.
{"formula": "CuCrO3", "space_group": "C2/m", "property": "relaxed structure and formation energy", "method": {"name": "r²SCAN+U (U = 1 eV on Cr)", "program": "dft", "known_error": "On oxides and halides with a U in our tests, it missed measured formation enthalpies by 0.03 eV per atom and volumes by 1% on average. Its competing phases and elements may have used any of our builds. Put on one zero, their energies agreed within 0.13 meV per atom in nine of ten, but about one magnetic run in fifty ended in another state."}, "notes": ["A learned potential took the relaxation's first steps, and DFT finished it. No distortion of lower symmetry was looked for, except any that an order of spins or orbitals brings, so the crystal may be unstable against one.", "The hull is built from a list of measured and predicted phases of these elements, in the same method. Most of those were relaxed by a learned potential and then loosely by DFT, which in a few left the potential's cell as it was.", "The energies of the metals with a U, and of O₂, F₂ and Cl₂, each have a shift that is fitted to measured formation enthalpies.", "The states at the Fermi level are averaged over about 0.1 eV.", "A label such as O1 counts that element's sites, in the structure's order.", "The formation energy is relative to fcc Cu, Cr's fitted energy and O₂'s fitted energy.", "r²SCAN binds monovalent Cu in oxides too weakly against divalent Cu and the metal, by about 0.1 eV for each Cu atom in our test against measurement. So it makes Cu₂O unstable against CuO and Cu, though the real one is stable.", "r²SCAN+U can choose the wrong magnetic order, or give one to a crystal that really has none."], "caution": "Some of these results are doubtful; see the notes after them.", "values": {"formation_energy_eV_per_atom": -1.513, "energy_above_hull_meV_per_atom": 72, "band_gap_eV": 0.0, "states_at_fermi_level_per_eV_per_atom": 0.39, "unenhanced_sommerfeld_coefficient_mJ_per_K2_per_mol_of_atoms": 0.93, "density_g_per_cm3": 5.52, "volume_Å3_per_atom": 9.84, "magnetic_order": "ferrimagnetic", "kind_of_order_is_decided_in_this_method": true, "net_moment_μB_per_formula_unit": 1.0, "dimensions_of_bonding": 3, "is_polar": false, "nearest_neighbours_Å": {"Cr–O": 1.87, "Cu–O": 1.89}, "neighbours": {"Cu": "6 O at 1.89 to 2.24 Å [CuO₆ octahedron, uneven bonds, angles 76 to 100°]", "Cr": "6 O (3 at 1.87, 1 at 1.94 and 2 at 2.08 Å) [CrO₆ octahedron, uneven bonds, angles 80 to 103°]", "O1": "2 Cr at 1.87 Å and 1 Cu at 1.89 Å", "O2": "3 Cr (1 at 1.94 and 2 at 2.08 Å) and 2 Cu at 2.24 Å", "O3": "1 Cr at 1.87 Å and 3 Cu (2 at 1.97 and 1 at 2.02 Å)"}, "shortest_distances_of_other_pairs_Å": {"Cu–Cr": 2.73, "Cu–Cu": 2.93, "Cr–Cr": 2.93}, "lowest_mixture_of_other_formulas": [{"formula": "CrO2", "space_group": "P4_2/mnm", "share_of_atoms": 0.6, "formation_energy_eV_per_atom": -2.077, "structure_is_from": "the Materials Project"}, {"formula": "CuO", "space_group": "C2/c", "share_of_atoms": 0.4, "formation_energy_eV_per_atom": -0.845, "structure_is_from": "the Materials Project"}], "energy_above_that_mixture_meV_per_atom": 72}, "structure": {"cell": {"a": 10.704, "b": 2.932, "c": 6.558, "beta": 107.02}, "sites": [["Cu", "4i", 0.1466, 0, 0.3391], ["Cr", "4i", 0.3538, 0, 0.1772], ["O", "4i", 0.0346, 0, 0.8009], ["O", "4i", 0.2893, 0, 0.8689], ["O", "4i", 0.3435, 0, 0.457]], "relaxed_in": "r²SCAN+U (U = 1 eV on Cr)", "before_relaxation": {"source": "a calculated one from the Alexandria database", "space_group": "P-1", "cell": {"a": 3.078, "b": 5.309, "c": 7.177, "alpha": 68.88, "beta": 79.1, "gamma": 83.45}, "sites": [["Cu", "2i", 0.1969, 0.3201, 0.1675], ["Cr", "2i", 0.2004, 0.2834, 0.6792], ["O", "2i", 0.0507, 0.6939, 0.0466], ["O", "2i", 0.2635, 0.9528, 0.297], ["O", "2i", 0.3265, 0.4334, 0.3736]]}}, "notes_on_the_results": {"notes": ["The crystal's relaxation moved far from the starting structure.", "The crystal's relaxation began in space group P-1 with 10 atoms in the primitive cell, and ended within 0.03 Å of the higher symmetry of space group C2/m.", "Through its 6 O, Cu shares a face with 1 Cr, edges with 4 Cu, and corners with 8 Cr. Through its 6 O, Cr shares a face with 1 Cu, edges with 4 Cr, and corners with 8 Cu.", "Another structure of this formula, one from Alexandria in space group R-3, lies 55 meV per atom below the crystal. That structure has a formation energy of −1.568 eV per atom and 9.5 Å³ per atom, and is listed with 10 atoms in its primitive cell. On its own mesh of k-points, that structure's gap is 0.3 eV in r²SCAN+U (a full calculation may find another magnetic order, and a gap that differs by about 1 eV).", "Occupations of the d shells' natural orbitals, out of 1 for each spin, with U = 1 eV on Cr: Cr, majority 0.96, 0.87, 0.80, 0.38, 0.35 and minority 0.28, 0.27, 0.14, 0.13, 0.11.", "The electrons with a U may settle in several states, and this is the lowest that a search found in this cell.", "The crystal comes out as a metal with its U, which suits insulators: a U favours moments, and an order of charges or orbitals that would open a gap can be missed."]}, "run_times": {"relaxation_and_ground_state": ["The learned potential PET-OMat, first guess at the structure, which DFT may not use (10 atoms): 8 s on 4 vCPUs (Intel Xeon).", "r²SCAN+U single point, 17 runs (10 atoms): from 13 s (60 k-points, spin-polarised, light settings) to 36 s (96 k-points, spin-polarised) on 4 vCPUs (Intel Xeon), summing to 7.4 min.", "r²SCAN+U single point, 57 runs (spin-polarised): from 7 s (10 atoms, 320 k-points, light settings) to 84 s (10 atoms, 1,071 k-points) on 16 vCPUs, summing to 19 min.", "r²SCAN+U search for the lowest filling of the orbitals, 3 runs (10 atoms, 30 k-points, spin-polarised, light settings): 15 to 72 s each on 4 vCPUs (Intel Xeon), summing to 1.7 min.", "r²SCAN+U relaxation, 12 runs: from 22 s (10 atoms, 1,008 k-points, spin-polarised, 2 steps) to 2.8 min (20 atoms, 200 k-points, spin-polarised, 14 steps) on 16 vCPUs, summing to 15 min.", "r²SCAN+U single point, 9 runs (spin-polarised, light settings): from 14 s (20 atoms, 165 k-points) to 5.2 min (20 atoms, 160 k-points) on 16 vCPUs, summing to 12 min.", "r²SCAN+U single point with band energies, 4 runs (10 atoms, 1,008 k-points, spin-polarised): from 19 s (bands at 44 k-points) to 86 s (bands at 611 k-points) on 16 vCPUs, summing to 3.4 min.", "Together these used 14 vCPU-hours."]}}